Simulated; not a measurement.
{"formula": "Rb3TlU2Te6", "space_group": "C2/m", "property": "relaxed structure and formation energy", "method": {"name": "r²SCAN+rVV10", "program": "dft", "known_error": "On compounds of Pa to Cm in our tests, with or without rVV10, it missed over 50 measured formation enthalpies by 0.07 to 0.08 eV per atom and 147 volumes by 2.2% on average. Its competing phases and elements may have used any of our builds. Put on one zero, their energies agreed within 0.13 meV per atom in nine of ten, but about one magnetic run in fifty ended in another state."}, "notes": ["A learned potential took the relaxation's first steps, and DFT finished it. No distortion of lower symmetry was looked for, except any that an order of spins or orbitals brings, so the crystal may be unstable against one.", "The values with spin–orbit coupling rest on a further run, with no atom moved and the spins started along c. All the others leave it out. With Pa to Cm we haven't tested the coupling's effect on the formation energy against measurement, and it can differ much between functionals and between programs.", "The hull is built from a list of measured and predicted phases of these elements, in the same method. Most of those were relaxed by a learned potential and then loosely by DFT, which in a few left the potential's cell as it was.", "In our tests the cohesive energies of Th to Cm missed by up to 1 eV per atom.", "Without spin–orbit coupling, which lowers free atoms of Tl, Pb, Bi and Po, the cohesive energy is too high.", "A label such as Rb1 counts that element's sites, in the structure's order.", "The formation energy is relative to bcc Rb, hcp Tl, α-U and trigonal Te.", "Our list of phases has no other structure of this formula, so none was compared.", "A partly filled 5f shell has several states in r²SCAN, and a calculation can end in one that is up to 0.1 eV per atom above the lowest, with another gap and another ranking of the magnetic orders.", "The moments on uranium are the spins alone, without the orbital moment, which opposes the spin and is usually as large or larger. The real moments on uranium, and their order, may be quite different, or they may vanish.", "Uranium has no stable isotope, so this crystal is radioactive.", "Its gap is called direct or indirect in the zone of the magnetic cell, which is twice as large as the crystal's primitive cell and folds its bands.", "With moments on an open 5f shell, the gap in r²SCAN+rVV10 was typically one to two thirds of HSE06's in our tests, both without spin–orbit coupling, which may narrow them.", "r²SCAN+rVV10 can choose the wrong magnetic order, or give one to a crystal that really has none."], "caution": "Some of these results are doubtful; see the notes after them.", "structure": {"cell": {"a": 21.131, "b": 4.624, "c": 10.03, "beta": 105.69}, "sites": [["Rb", "2a", 0, 0, 0], ["Rb", "4i", 0.3466, 0, 0.6611], ["Tl", "2c", 0, 0, 0.5], ["U", "4i", 0.3313, 0, 0.1662], ["Te", "4i", 0.171, 0, 0.6314], ["Te", "4i", 0.178, 0, 0.057], ["Te", "4i", 0.4747, 0, 0.2456]], "relaxed_in": "r²SCAN+rVV10", "before_relaxation": {"source": "a calculated one from the Alexandria database", "space_group": "C2/m", "cell": {"a": 21.406, "b": 4.608, "c": 10.236, "beta": 106.1}, "sites": [["Rb", "2a", 0, 0, 0], ["Rb", "4i", 0.3463, 0, 0.6589], ["Tl", "2c", 0, 0, 0.5], ["U", "4i", 0.3309, 0, 0.1626], ["Te", "4i", 0.1716, 0, 0.6383], ["Te", "4i", 0.1785, 0, 0.0527], ["Te", "4i", 0.4734, 0, 0.2443]]}}, "values": {"formation_energy_eV_per_atom": -1.072, "energy_above_hull_meV_per_atom": 12, "cohesive_energy_eV_per_atom": 3.73, "band_gap_eV": 0.54, "gap_is_direct": false, "least_direct_gap_eV": 0.57, "density_g_per_cm3": 5.99, "volume_Å3_per_atom": 39.31, "magnetic_order": "antiferromagnetic", "kind_of_order_is_decided_in_this_method": true, "net_moment_μB_per_formula_unit": 0.0, "formation_energy_with_spin_orbit_eV_per_atom": -1.061, "band_gap_with_spin_orbit_eV": 0.47, "dimensions_of_bonding": 3, "is_polar": false, "nearest_neighbours_Å": {"U–Te": 2.92, "Tl–Te": 3.38, "Rb–Te": 3.52}, "neighbours": {"Rb1": "6 Te (4 at 3.52 and 2 at 3.65 Å) [RbTe₆ octahedron, angles 76 to 104°]", "Rb2": "6 Te (2 at 3.64, 2 at 3.67 and 2 at 3.80 Å) [RbTe₆ octahedron, angles 74 to 102°]", "Tl": "6 Te (4 at 3.38 and 2 at 3.50 Å) [TlTe₆ octahedron, angles 77 to 103°]", "U": "6 Te at 2.92 to 3.19 Å [UTe₆ octahedron, angles 84 to 97°]", "Te1": "2 U at 3.09 Å (97° apart), 1 Tl at 3.50 Å and 3 Rb (1 at 3.64 and 2 at 3.67 Å)", "Te2": "3 U (1 at 3.13 and 2 at 3.19 Å) and 3 Rb (1 at 3.65 and 2 at 3.80 Å)", "Te3": "1 U at 2.92 Å, 2 Tl at 3.38 Å and 3 Rb (2 at 3.52 and 1 at 3.64 Å)"}, "lowest_mixture_of_other_formulas": [{"formula": "Rb2UTe3", "space_group": "C2/m", "share_of_atoms": 0.75, "formation_energy_eV_per_atom": -1.212, "structure_is_from": "the Materials Project"}, {"formula": "Tl2UTe3", "space_group": "C2/m", "share_of_atoms": 0.25, "formation_energy_eV_per_atom": -0.7, "structure_is_from": "Alexandria"}], "energy_above_that_mixture_meV_per_atom": 12}, "notes_on_the_results": {"notes": ["Through its 6 Te, Tl shares edges with 2 Tl and 4 U. Through its 6 Te, U shares edges with 2 Tl and 4 U. That count leaves out Rb.", "In its magnetic order, a distortion strains the crystal by up to 0.4% and shifts atoms by up to 0.01 Å, which is averaged out in the structure that is given.", "Spin–orbit coupling changes the gap by at most a third, and on average narrows the direct gaps by under a third of the least one, so the bands are taken not to be inverted by it. Its band edges weren't searched for again with spin–orbit coupling, so its gap with that may be too wide."]}, "run_times": {"relaxation_and_ground_state": ["The learned potential PET-OMat, first guess at the structure, which DFT may not use (12 atoms): 6 s on 4 vCPUs (AMD EPYC).", "r²SCAN+rVV10 single point (12 atoms, 24 k-points, spin-polarised): 15 min on 4 vCPUs (Intel Xeon).", "r²SCAN+rVV10 single point, 6 runs (spin-polarised): from 45 s (12 atoms, 80 k-points, light settings) to 4.3 min (24 atoms, 40 k-points, light settings) on 16 vCPUs, summing to 13 min.", "r²SCAN+rVV10 relaxation, with its SCF unconverged, 3 runs (spin-polarised): from 4.1 min (12 atoms, 60 k-points) to 9.1 min (24 atoms, 24 k-points) on 16 vCPUs (Intel Xeon), summing to 21 min.", "r²SCAN+rVV10 relaxation, 2 runs (12 atoms, spin-polarised): 5.2 min (96 k-points, 5 steps) and 21 min (60 k-points, 8 steps) on 16 vCPUs (Intel Xeon).", "r²SCAN+rVV10 relaxation, 2 runs (24 atoms, spin-polarised): 22 min (48 k-points, 2 steps) and 25 min (24 k-points, 6 steps) on 32 vCPUs (Intel Xeon).", "r²SCAN+rVV10 single point (12 atoms, 60 k-points, light settings): 15 s on 4 vCPUs (Intel Xeon).", "r²SCAN+rVV10 single point, 6 runs (spin-polarised, light settings): from 30 s to 1.7 min (both of those: 24 atoms, 30 k-points) on 16 vCPUs (Intel Xeon), summing to 6.1 min.", "r²SCAN+rVV10 single point with band energies, 3 runs (24 atoms, spin-polarised): from 49 s (18 k-points, bands at 14 k-points) to 5.3 min (48 k-points, bands at 105 k-points) on 16 vCPUs, summing to 11 min.", "r²SCAN+rVV10+SOC single point with band energies (24 atoms, 18 k-points, bands at 14 k-points): 5.0 min on 16 vCPUs (Intel Xeon).", "Together these used 48 vCPU-hours."]}}